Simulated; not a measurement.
{"formula": "Na2HfSi2O7", "space_group": "P-1", "property": "point defect", "of": {"defect": "Hf on Na's site", "site": ["Na", "2i", 0.2604, 0.1539, 0.5072]}, "method": {"name": "HSE06 supercell at one k-point, with the atoms held where r²SCAN left them after a search in PBEsol, and corrected for its size", "program": "VASP 6.6.1, with our DFT code for the band gap and the permittivities, and pydefect 0.10.1 for the correction"}, "notes": ["VASP then ran HSE06 on seven of the defect's structures and on the perfect cell, with the atoms held. Those are the states that were stable in r²SCAN or might become so, with any other spin that lay lowest in PBEsol but that neither of the two could hold, and the hybrid hasn't tested any other charge. The valence-band top is the perfect cell's highest level, moved by r²SCAN's step from its k-point to the true top, and the gap of 6.5 eV is HSE06's by our DFT code. These values leave out spin–orbit coupling, which hardly changes the ground state's gap.", "Where Hf has a partly filled d or f shell, its levels are less sure, since its structures and spins come from semilocal functionals, and a hybrid too can misplace such a shell.", "Only the nearest neighbours are listed, so longer bonds may be left out.", "The remaining notes are on the crystal's structure and ground state.", "The gap in r²SCAN is typically 20 to 30% too narrow, by our tests."], "caution": "Some of these results are doubtful; see the notes after them.", "structure": {"cell": {"a": 5.43, "b": 6.558, "c": 8.839, "alpha": 70.98, "beta": 87.72, "gamma": 86.04}, "sites": [["Na", "2i", 0.2399, 0.3875, 0.1057], ["Na", "2i", 0.2604, 0.1539, 0.5072], ["Hf", "2i", 0.2783, 0.7925, 0.2725], ["Si", "2i", 0.1867, 0.5606, 0.6643], ["Si", "2i", 0.2737, 0.8516, 0.8549], ["O", "2i", 0.0363, 0.0092, 0.7863], ["O", "2i", 0.0978, 0.5062, 0.326], ["O", "2i", 0.2196, 0.6139, 0.8348], ["O", "2i", 0.2167, 0.7804, 0.5138], ["O", "2i", 0.3218, 0.7849, 0.0438], ["O", "2i", 0.3879, 0.3713, 0.6627], ["O", "2i", 0.4738, 0.0701, 0.2463]], "relaxed_in": "r²SCAN", "starting_structure": "a calculated one from the Materials Cloud three-dimensional crystals database, as copied in the data set Massive Atomic Diversity"}, "values": {"host_band_gap_eV": 6.48, "stable_charges": null, "transition_levels": [{"charges": "+3/+2", "above_valence_band_eV": 4.2, "below_conduction_band_eV": 2.28}, {"charges": "+2/+1", "above_valence_band_eV": 5.03, "below_conduction_band_eV": 1.45}, {"charges": "+1/0", "above_valence_band_eV": 5.54, "below_conduction_band_eV": 0.94}, {"charges": "0/-2", "above_valence_band_eV": null, "below_conduction_band_eV": null}]}, "ground_state": {"method": "r²SCAN", "program": "our DFT code", "energy_above_hull_meV_per_atom": 0, "magnetic_order": "none"}, "notes_on_the_results": {"notes": ["Charges from +3 to −3 were calculated, in a supercell of 96 atoms whose images lie 10.6 Å apart. There, at one mean-value k-point, away from Γ, VASP relaxed 34 defect structures with PBEsol, and then, with r²SCAN, the best at each charge that the defect held. A relaxation stops, often at its first step in the second functional, once it is predicted to gain under 4 meV more in the first or 8 meV in the second, and that gain is counted. One that runs out of steps may have up to 50 meV left. The size correction (after Kumagai and Oba) uses a static permittivity of 8.0 to 12.0 by axis. Of two sites it is on the one that is lowest at a charge of +3, by 1.55 eV in PBEsol. Its other charges were started only there, and on another site its levels may differ.", "At a charge of −1 it was run only without spin, between two states that have spin. So a lower state there may have been missed, and the level that skips it isn't settled.", "As the Fermi level rises through the gap, the defect's charge seems to go from +3 to +2, then +1, then 0, then −2. (+3/+2) lies 4.20 eV above the valence-band top and 2.28 eV below the conduction-band bottom. (+2/+1) lies 5.03 eV above the valence-band top and 1.45 eV below the conduction-band bottom. (+1/0) lies 5.54 eV above the valence-band top and 0.94 eV below the conduction-band bottom. (0/−2) isn't settled, and came out 6.02 eV above the valence-band top and 0.46 eV below the conduction-band bottom. It takes more than one electron at once (negative U), and there the charge −1 lies 0.14 eV higher.", "Counting from the valence-band top, the study from r²SCAN's energies, in the same gap, has (+3/+2) at 4.25 eV; (+2/+1) at 4.96 eV; (+1/0) at 5.50 eV; (0/−2) at 5.90 eV.", "At a charge of +3, it has 8 O at 2.13 to 2.53 Å, where Na had 8 O at 2.43 to 2.89 Å. At a charge of +2, with one unpaired electron and 93% of the atoms' spin on one Hf, it has 8 O at 2.18 to 2.69 Å, where Na had 8 O at 2.43 to 2.89 Å. At a charge of +1, it has 5 O at 2.02 to 2.38 Å, where Na had 8 O at 2.43 to 2.89 Å (of which 3 O are now 2.70 to 3.44 Å away), and lies 0.7 Å off the site, and one O atom has moved 0.8 Å away from the defect's site. At a charge of 0, with one unpaired electron and 79% of the atoms' spin on one Hf, it has 5 O at 2.07 to 2.42 Å, where Na had 8 O at 2.43 to 2.89 Å (of which 3 O are now 2.88 to 3.64 Å away), and lies 0.8 Å off the site, and one O atom has moved 0.8 Å away from the defect's site. At a charge of −2, with one unpaired electron and 85% of the atoms' spin on two Hf, it has 4 O at 2.00 to 2.48 Å, where Na had 8 O at 2.43 to 2.89 Å (of which 4 O are now 3.10 to 3.56 Å away), and lies 0.8 Å off the site, and one O atom has moved 2.0 Å off its site.", "HSE06 often makes so wide a gap too narrow, by a few tenths of an eV or, in the widest, by over 2 eV, so levels may lie further from one edge or both than is given, and one just inside the true gap may be missed."], "on_the_method": {"known_error": "This sort of defect wasn't checked systematically, but donors' levels deeper than 0.1 eV were 0.3 eV from measured ones on average, and anion vacancies' 0.5 eV."}}, "run_times": {"this_property": ["Our DFT code, r²SCAN single point (24 atoms, 45 k-points): 7 s on 16 vCPUs (AMD EPYC).", "Our DFT code, HSE06 single point (24 atoms, 18 k-points): 53 s on 16 vCPUs (AMD EPYC).", "Our DFT code, r²SCAN single point with band energies (24 atoms, 72 k-points, bands at 4 k-points): 9 s on 16 vCPUs (AMD EPYC).", "Our DFT code, r²SCAN DFPT Γ-point phonons, permittivity and Born charges with their ground state (24 atoms, 45 k-points, further k-points of its own for the field's response): 70 s on 16 vCPUs (AMD EPYC).", "pydefect, finite-size charge corrections, 45 runs: 2 to 3 s each on 4 vCPUs, summing to 1.7 min.", "Its runs, timed or not, include those on the perfect crystal, and the semilocal search for the defect's structures."]}}